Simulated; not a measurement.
{"material": "amorphous Mg₀.₆Ga₀.₄O₁.₂ on monolayer WSe₂", "family": "amorphous insulators on monolayer channels", "design": {"channel": "WSe2", "host": "Mg", "guest": "Ga", "share": 0.4, "nitrogen": 0}, "what": "one periodic stack of amorphous Mg₀.₆Ga₀.₄O₁.₂ and monolayer WSe₂, with two interfaces", "formula": "Ga28Mg42W12H8O88Se24", "method": "A stack is periodic, with one perfect trigonal prismatic sheet of 12 formula units between the two faces of a film of the insulator. The film was melted and quenched alone by the learned potential PET-MAD, with every mass set to 25 u, and four hydrogens on each face, which extra anions balance (two H₂O in an oxide). Restraints kept it within 21 Å, the anions apart, and each hydrogen on an anion near its face. That potential, with D3's dispersion, laid the sheet on the film and set the stack's height. Then r²SCAN+rVV10 relaxed its atoms for up to about eight steps at Γ, and r²SCAN at one other k-point lined up the sheet and the film's middle by the potentials at their atoms. The insulator's edges are medians over 6 cells of the glass alone, which PET-MAD quenched and r²SCAN relaxed. They are from PBE0 with 1/ε∞ of exact exchange, in one snapshot of PET-MAD's zero-point and 300 K vibrations. The sheet is cut from the 2H crystal, as r²SCAN+rVV10 relaxes that. Its edges are the free sheet's in HSE06, each moved as spin–orbit coupling moves r²SCAN's. The code is our DFT code, but for the crystal, the spin–orbit shifts and the glass's ε∞, which are VASP's.", "check_against_measurements": {"summary": "This method failed its check, against 20 barriers for holes by photoemission on MoS₂ and WS₂ of one or more layers. A change of insulator was 1.31 eV off (root mean square), where 0.5 was allowed and predicting no change gives 1.28. The values were 1.0 eV off, and the worst, one each of TiO₂ and ZnO, 2.5 eV. Three changes of channel on silica were 0.95 eV off, against 0.57. Six conduction edges by internal photoemission were from 0.4 eV too low to 1.4 eV too high. These figures are from before hydrogen was tethered to the anions in the melt. The channel's gap, which the barrier for electrons subtracts, is unchecked, as are the density, the permittivity and the bonds.", "properties": {}}, "caveats": ["The barriers rest on the dipoles of the film's faces, which the potential and the assumed amount of hydrogen set, and the standard errors leave that out. The potential feels no long-range field, and nothing keeps a film unpolarised. So a stack's barriers are for the film's middle, between faces whose own can differ by 2 eV. An insulator that is grown on a sheet may meet it quite differently, and its screening of the sheet's gap isn't included.", "A stack has a gap if r²SCAN gives it over 0.3 eV at its one k-point. The others are averaged in, and the mean is unsound if they are the majority.", "By our own rule, a cell is partly crystallised if its cations' strongest Bragg peak is over half a perfect crystal's. Glassy ones have 0.15 to 0.4 of it, and some lie between.", "The hybrid's gaps of these glasses can miss those of real films by about 2 eV either way. Silica's is 9.9 eV against a measured 8.9 (Afanas'ev and Stesmans, 2000).", "The quick quench leaves defects in some films, such as molecules of water, or silicon with under four anions."], "this_stack": {"electron_barrier_ev": 1.061, "hole_barrier_ev": 2.491, "r2scan_gap_at_one_k_point_ev": 2.217}, "mean_of_all_stacks": {"electron_barrier_ev": 1.12, "hole_barrier_ev": 2.432, "percent_with_a_gap": 100.0}, "partly_crystallised": false, "strongest_bragg_peak_of_the_cations": 0.217, "closest_pair_across_without_hydrogen": {"atoms": "Se–Mg", "angstrom": 3.01}, "hydrogens_on_no_anion": 0, "oxygens_with_two_or_more_hydrogens": 1, "quench_ps": 15.0, "structure_from_learned_potential": {"lattice_angstrom": [[11.424, 0.0, 0.0], [-5.712, 9.894, 0.0], [0.0, 0.0, 26.446]], "sites_fractional": [["W", 0.1852, 0.6579, 0.0615], ["Se", 0.8528, 0.3263, 0.9981], ["Se", 0.8532, 0.3252, 0.124], ["W", 0.3541, 0.9927, 0.0617], ["Se", 0.0199, 0.6596, 0.9987], ["Se", 0.0194, 0.6578, 0.1248], ["W", 0.1857, 0.1577, 0.0612], ["Se", 0.8533, 0.8245, 0.999], ["Se", 0.853, 0.8261, 0.1253], ["W", 0.3539, 0.4926, 0.0616], ["Se", 0.0192, 0.1569, 0.9985], ["Se", 0.0192, 0.1603, 0.1235], ["W", 0.5226, 0.8252, 0.0623], ["Se", 0.1876, 0.4927, 0.9984], ["Se", 0.1847, 0.4902, 0.1233], ["W", 0.5212, 0.3248, 0.0611], ["Se", 0.1859, 0.9904, 0.9991], ["Se", 0.1876, 0.9928, 0.1248], ["W", 0.6866, 0.6587, 0.0621], ["Se", 0.3532, 0.325, 0.9985], ["Se", 0.3545, 0.3248, 0.1233], ["W", 0.853, 0.9915, 0.0616], ["Se", 0.5207, 0.6589, 0.9988], ["Se", 0.5197, 0.6579, 0.1252], ["W", 0.6869, 0.1591, 0.0609], ["Se", 0.3558, 0.824, 0.0006], ["Se", 0.3534, 0.8249, 0.1239], ["W", 0.8529, 0.4922, 0.0614], ["Se", 0.5194, 0.1578, 0.998], ["Se", 0.521, 0.1588, 0.1242], ["W", 0.0191, 0.825, 0.0624], ["Se", 0.6868, 0.4928, 0.9985], ["Se", 0.6864, 0.4913, 0.1246], ["W", 0.0189, 0.3251, 0.0605], ["Se", 0.6866, 0.9913, 0.9984], ["Se", 0.6883, 0.994, 0.1244], ["O", 0.6809, 0.6592, 0.6589], ["O", 0.6806, 0.1999, 0.337], ["Mg", 0.6704, 0.0878, 0.7423], ["O", 0.5576, 0.3927, 0.3446], ["Mg", 0.4437, 0.7673, 0.5933], ["Ga", 0.2796, 0.7387, 0.2937], ["O", 0.0883, 0.8319, 0.3984], ["O", 0.2166, 0.6332, 0.7175], ["O", 0.3359, 0.6655, 0.5307], ["O", 0.8827, 0.3875, 0.3964], ["O", 0.7507, 0.211, 0.6045], ["O", 0.5524, 0.4573, 0.7364], ["Mg", 0.8877, 0.4178, 0.728], ["O", 0.5402, 0.5963, 0.262], ["Mg", 0.7481, 0.5631, 0.4912], ["Ga", 0.556, 0.484, 0.4113], ["O", 0.0134, 0.4203, 0.7806], ["Ga", 0.6958, 0.6685, 0.5891], ["O", 0.1647, 0.3348, 0.6098], ["Mg", 0.4158, 0.6406, 0.3846], ["O", 0.0784, 0.173, 0.792], ["Mg", 0.1415, 0.564, 0.5221], ["O", 0.0723, 0.8851, 0.3014], ["O", 0.5899, 0.6388, 0.3742], ["Ga", 0.3402, 0.459, 0.5879], ["Mg", 0.6998, 0.8373, 0.6903], ["Ga", 0.2647, 0.2406, 0.479], ["O", 0.0195, 0.337, 0.3251], ["Mg", 0.6519, 0.0569, 0.8502], ["O", 0.8623, 0.8666, 0.7313], ["Ga", 0.0416, 0.2479, 0.5589], ["Mg", 0.0387, 0.0103, 0.5798], ["Mg", 0.3145, 0.9882, 0.4164], ["O", 0.7079, 0.5251, 0.5636], ["O", 0.3434, 0.4254, 0.5195], ["O", 0.3522, 0.1606, 0.2651], ["O", 0.7876, 0.0897, 0.7984], ["O", 0.1672, 0.8841, 0.7106], ["O", 0.8817, 0.5955, 0.7374], ["O", 0.5321, 0.861, 0.2302], ["O", 0.7946, 0.0582, 0.6985], ["O", 0.3769, 0.3614, 0.4262], ["Ga", 0.5143, 0.7283, 0.7974], ["Ga", 0.3587, 0.5237, 0.2631], ["O", 0.6652, 0.415, 0.4394], ["O", 0.5129, 0.731, 0.7241], ["O", 0.8328, 0.1132, 0.4024], ["O", 0.1026, 0.1498, 0.5211], ["O", 0.754, 0.9529, 0.4852], ["O", 0.3322, 0.6105, 0.8176], ["O", 0.7876, 0.8339, 0.2933], ["O", 0.0084, 0.4677, 0.6622], ["O", 0.0559, 0.5672, 0.4581], ["Ga", 0.8572, 0.2448, 0.356], ["O", 0.2533, 0.8533, 0.474], ["O", 0.703, 0.2737, 0.7472], ["Mg", 0.4704, 0.5304, 0.6889], ["O", 0.9793, 0.8025, 0.8151], ["Mg", 0.9581, 0.2563, 0.8247], ["O", 0.8742, 0.8975, 0.4054], ["O", 0.5305, 0.2353, 0.553], ["Ga", 0.1084, 0.6572, 0.6455], ["Ga", 0.7778, 0.0784, 0.6325], ["Ga", 0.3886, 0.2588, 0.3267], ["O", 0.5379, 0.1471, 0.8458], ["O", 0.3789, 0.1758, 0.7631], ["O", 0.5753, 0.7047, 0.557], ["Ga", 0.9898, 0.7455, 0.5676], ["Ga", 0.0746, 0.7355, 0.4566], ["O", 0.9029, 0.0846, 0.585], ["Ga", 0.7926, 0.5889, 0.6782], ["Ga", 0.6235, 0.1405, 0.554], ["O", 0.5297, 0.8659, 0.838], ["O", 0.7033, 0.4107, 0.6545], ["O", 0.3858, 0.6671, 0.3147], ["Ga", 0.2213, 0.339, 0.39], ["Mg", 0.6696, 0.5996, 0.3133], ["Mg", 0.0776, 0.0038, 0.3766], ["O", 0.2902, 0.6387, 0.2311], ["Mg", 0.5544, 0.2925, 0.7126], ["O", 0.3678, 0.5902, 0.6352], ["Mg", 0.6847, 0.0594, 0.4526], ["Mg", 0.7016, 0.3142, 0.8216], ["O", 0.4754, 0.9553, 0.7268], ["Mg", 0.2441, 0.9676, 0.6386], ["O", 0.1237, 0.1736, 0.424], ["Mg", 0.0938, 0.2479, 0.2846], ["Mg", 0.5502, 0.2397, 0.4732], ["Ga", 0.8141, 0.9635, 0.3535], ["Ga", 0.5818, 0.3688, 0.6002], ["Ga", 0.5402, 0.4672, 0.8068], ["Ga", 0.3847, 0.784, 0.7017], ["Mg", 0.2785, 0.2336, 0.6555], ["Mg", 0.5881, 0.7794, 0.2882], ["O", 0.2258, 0.0609, 0.8611], ["O", 0.8301, 0.5913, 0.3372], ["O", 0.8054, 0.2576, 0.868], ["Mg", 0.7303, 0.3988, 0.3663], ["Ga", 0.4615, 0.6131, 0.4996], ["Mg", 0.2654, 0.2694, 0.764], ["O", 0.3449, 0.1317, 0.4755], ["Ga", 0.0046, 0.7223, 0.3403], ["O", 0.2951, 0.7964, 0.6389], ["Mg", 0.3151, 0.9933, 0.5274], ["Mg", 0.0095, 0.8965, 0.6873], ["O", 0.6195, 0.6562, 0.8111], ["Mg", 0.7914, 0.6562, 0.7928], ["O", 0.7135, 0.2173, 0.4922], ["Mg", 0.9053, 0.0484, 0.757], ["O", 0.8653, 0.8228, 0.5755], ["Ga", 0.271, 0.9905, 0.2961], ["O", 0.0619, 0.0876, 0.2305], ["Ga", 0.3929, 0.1642, 0.8324], ["Mg", 0.1744, 0.2006, 0.858], ["O", 0.966, 0.7129, 0.6444], ["O", 0.4835, 0.9681, 0.5406], ["O", 0.0451, 0.6107, 0.5759], ["O", 0.4896, 0.7422, 0.4472], ["O", 0.6123, 0.6048, 0.4708], ["O", 0.153, 0.9149, 0.5701], ["O", 0.12, 0.0532, 0.6461], ["O", 0.4435, 0.3962, 0.6214], ["O", 0.2725, 0.3278, 0.3257], ["O", 0.2782, 0.3693, 0.7048], ["Mg", 0.1843, 0.4555, 0.6738], ["Mg", 0.3523, 0.0243, 0.7261], ["O", 0.6351, 0.9188, 0.3423], ["Mg", 0.9358, 0.0572, 0.4528], ["O", 0.2855, 0.0878, 0.3598], ["O", 0.6973, 0.4772, 0.8285], ["O", 0.9937, 0.3678, 0.5338], ["O", 0.2617, 0.8611, 0.2451], ["O", 0.3993, 0.145, 0.664], ["Mg", 0.9043, 0.4065, 0.5978], ["Mg", 0.7436, 0.9043, 0.5545], ["Ga", 0.1758, 0.5726, 0.7856], ["O", 0.2325, 0.4977, 0.4036], ["O", 0.12, 0.6542, 0.3293], ["O", 0.9357, 0.7081, 0.4994], ["O", 0.1724, 0.7269, 0.8128], ["Mg", 0.2505, 0.2084, 0.2173], ["O", 0.3798, 0.9226, 0.3266], ["O", 0.2761, 0.8556, 0.9005], ["O", 0.2374, 0.3678, 0.2327], ["Ga", 0.5552, 0.0237, 0.3541], ["O", 0.3754, 0.3309, 0.8332], ["Mg", 0.894, 0.3773, 0.4691], ["Mg", 0.3398, 0.7717, 0.8532], ["O", 0.5091, 0.0245, 0.4228], ["O", 0.6439, 0.9002, 0.6204], ["Mg", 0.6861, 0.783, 0.4357], ["Mg", 0.0763, 0.5, 0.3755], ["Mg", 0.147, 0.8663, 0.8562], ["O", 0.0776, 0.283, 0.8839], ["Mg", 0.4077, 0.829, 0.4839], ["Ga", 0.9627, 0.9505, 0.2724], ["O", 0.9877, 0.0726, 0.3263], ["Mg", 0.0664, 0.7419, 0.7586], ["H", 0.2171, 0.5887, 0.2077], ["H", 0.1836, 0.8204, 0.2234], ["H", 0.5205, 0.9387, 0.2335], ["H", 0.4442, 0.7875, 0.2177], ["H", 0.0889, 0.3355, 0.9134], ["H", 0.3353, 0.9406, 0.9157], ["H", 0.8223, 0.2984, 0.901], ["H", 0.974, 0.8795, 0.8027]]}, "structure_after_r2scan": {"lattice_angstrom": [[11.424, 0.0, 0.0], [-5.712, 9.894, 0.0], [0.0, 0.0, 26.446]], "sites_fractional": [["W", 0.2373, 0.6682, 0.0581], ["Se", 0.9029, 0.3355, 0.9958], ["Se", 0.9053, 0.3347, 0.1217], ["W", 0.4051, 0.0025, 0.0592], ["Se", 0.0696, 0.6684, 0.9959], ["Se", 0.0716, 0.6677, 0.1222], ["W", 0.2371, 0.1686, 0.0595], ["Se", 0.9041, 0.834, 0.9963], ["Se", 0.9041, 0.8352, 0.1228], ["W", 0.405, 0.5024, 0.059], ["Se", 0.0716, 0.1662, 0.9956], ["Se", 0.0697, 0.1706, 0.1217], ["W", 0.5724, 0.8346, 0.0594], ["Se", 0.2394, 0.5025, 0.9948], ["Se", 0.2361, 0.5003, 0.1205], ["W", 0.5717, 0.3342, 0.0596], ["Se", 0.2371, 0.0027, 0.9969], ["Se", 0.2382, 0.0021, 0.1228], ["W", 0.737, 0.6675, 0.0596], ["Se", 0.4048, 0.3345, 0.9963], ["Se", 0.4049, 0.3356, 0.1226], ["W", 0.905, 0.0017, 0.0592], ["Se", 0.5719, 0.6683, 0.9959], ["Se", 0.5705, 0.668, 0.123], ["W", 0.7373, 0.1676, 0.059], ["Se", 0.4073, 0.8357, 0.9963], ["Se", 0.4033, 0.8342, 0.1212], ["W", 0.9037, 0.502, 0.0593], ["Se", 0.5711, 0.1684, 0.9957], ["Se", 0.5717, 0.1674, 0.1227], ["W", 0.0709, 0.8349, 0.0596], ["Se", 0.7368, 0.5012, 0.9961], ["Se", 0.7378, 0.5013, 0.1229], ["W", 0.0712, 0.3348, 0.0576], ["Se", 0.738, 0.0012, 0.9958], ["Se", 0.7386, 0.0019, 0.1224], ["O", 0.6677, 0.6582, 0.6601], ["O", 0.6654, 0.1917, 0.3394], ["Mg", 0.6562, 0.0878, 0.7427], ["O", 0.5494, 0.3885, 0.3455], ["Mg", 0.4328, 0.7687, 0.5931], ["Ga", 0.2739, 0.7357, 0.2894], ["O", 0.0778, 0.8253, 0.3984], ["O", 0.2016, 0.6345, 0.7175], ["O", 0.3271, 0.6657, 0.5306], ["O", 0.8777, 0.3845, 0.395], ["O", 0.7421, 0.2125, 0.6046], ["O", 0.5338, 0.4566, 0.7395], ["Mg", 0.8702, 0.4156, 0.7288], ["O", 0.536, 0.5926, 0.2608], ["Mg", 0.7414, 0.5674, 0.4928], ["Ga", 0.5483, 0.4831, 0.4117], ["O", 0.9967, 0.4192, 0.7815], ["Ga", 0.6841, 0.6663, 0.5902], ["O", 0.1532, 0.3343, 0.6104], ["Mg", 0.4023, 0.6318, 0.3832], ["O", 0.0618, 0.1707, 0.7933], ["Mg", 0.1321, 0.5652, 0.5239], ["O", 0.0671, 0.8825, 0.3019], ["O", 0.5799, 0.6344, 0.373], ["Ga", 0.3294, 0.459, 0.5888], ["Mg", 0.6855, 0.8362, 0.6905], ["Ga", 0.2557, 0.2389, 0.4805], ["O", 0.9979, 0.3273, 0.3182], ["Mg", 0.6339, 0.0546, 0.8507], ["O", 0.8483, 0.8663, 0.7313], ["Ga", 0.0308, 0.2462, 0.5595], ["Mg", 0.0272, 0.0085, 0.5802], ["Mg", 0.3094, 0.9923, 0.4203], ["O", 0.6972, 0.5226, 0.565], ["O", 0.3345, 0.4236, 0.5205], ["O", 0.3492, 0.1566, 0.265], ["O", 0.7705, 0.086, 0.7992], ["O", 0.1531, 0.884, 0.7122], ["O", 0.8656, 0.5948, 0.7397], ["O", 0.541, 0.865, 0.2293], ["O", 0.7824, 0.0609, 0.699], ["O", 0.3692, 0.3595, 0.4273], ["Ga", 0.4988, 0.7283, 0.7981], ["Ga", 0.3551, 0.5236, 0.2608], ["O", 0.6606, 0.4182, 0.4404], ["O", 0.4987, 0.7312, 0.7247], ["O", 0.8253, 0.1109, 0.402], ["O", 0.0946, 0.1498, 0.522], ["O", 0.7418, 0.9502, 0.4848], ["O", 0.3154, 0.6085, 0.8169], ["O", 0.7835, 0.83, 0.2928], ["O", 0.9945, 0.4654, 0.6637], ["O", 0.0438, 0.5649, 0.4608], ["Ga", 0.8439, 0.2382, 0.3547], ["O", 0.2424, 0.8524, 0.4756], ["O", 0.6867, 0.2725, 0.7499], ["Mg", 0.4565, 0.5312, 0.6904], ["O", 0.9623, 0.8015, 0.8178], ["Mg", 0.9406, 0.2544, 0.8251], ["O", 0.8645, 0.8929, 0.4056], ["O", 0.5229, 0.2359, 0.5558], ["Ga", 0.0974, 0.6566, 0.6482], ["Ga", 0.7668, 0.0779, 0.6325], ["Ga", 0.3824, 0.2515, 0.3271], ["O", 0.5198, 0.1451, 0.8488], ["O", 0.3627, 0.1751, 0.7661], ["O", 0.5655, 0.7032, 0.5574], ["Ga", 0.9804, 0.7446, 0.5693], ["Ga", 0.0646, 0.7329, 0.4575], ["O", 0.8913, 0.0828, 0.5849], ["Ga", 0.7806, 0.59, 0.6797], ["Ga", 0.6153, 0.1397, 0.554], ["O", 0.5123, 0.8631, 0.84], ["O", 0.6883, 0.4104, 0.6582], ["O", 0.378, 0.6616, 0.3126], ["Ga", 0.2139, 0.3295, 0.3897], ["Mg", 0.6627, 0.5934, 0.313], ["Mg", 0.0704, 0.9972, 0.3763], ["O", 0.2911, 0.6417, 0.2278], ["Mg", 0.5391, 0.294, 0.7157], ["O", 0.3546, 0.5903, 0.6357], ["Mg", 0.675, 0.0595, 0.452], ["Mg", 0.6834, 0.3126, 0.824], ["O", 0.4604, 0.9543, 0.7294], ["Mg", 0.2337, 0.9689, 0.6404], ["O", 0.1163, 0.1656, 0.4245], ["Mg", 0.0856, 0.2435, 0.283], ["Mg", 0.5435, 0.2534, 0.479], ["Ga", 0.8088, 0.9609, 0.3531], ["Ga", 0.5706, 0.3678, 0.6032], ["Ga", 0.5215, 0.4666, 0.8098], ["Ga", 0.3712, 0.7851, 0.7023], ["Mg", 0.2646, 0.2341, 0.6567], ["Mg", 0.5845, 0.7748, 0.2882], ["O", 0.2083, 0.0569, 0.8644], ["O", 0.8238, 0.5864, 0.3367], ["O", 0.7886, 0.2549, 0.8688], ["Mg", 0.7224, 0.3959, 0.3677], ["Ga", 0.4513, 0.6111, 0.5001], ["Mg", 0.2502, 0.2698, 0.766], ["O", 0.3401, 0.1324, 0.4777], ["Ga", 0.9985, 0.7181, 0.3398], ["O", 0.2846, 0.7988, 0.6399], ["Mg", 0.3056, 0.9887, 0.5294], ["Mg", 0.9959, 0.8961, 0.6875], ["O", 0.6026, 0.6558, 0.8138], ["Mg", 0.7736, 0.6532, 0.7955], ["O", 0.7016, 0.2172, 0.4913], ["Mg", 0.8897, 0.0465, 0.7578], ["O", 0.8543, 0.8207, 0.5771], ["Ga", 0.2658, 0.985, 0.2947], ["O", 0.0596, 0.0825, 0.2298], ["Ga", 0.3757, 0.1639, 0.8354], ["Mg", 0.1549, 0.1961, 0.8596], ["O", 0.954, 0.7114, 0.6463], ["O", 0.4761, 0.9671, 0.5405], ["O", 0.0362, 0.6104, 0.5781], ["O", 0.4743, 0.732, 0.4459], ["O", 0.603, 0.6036, 0.471], ["O", 0.1429, 0.9145, 0.5718], ["O", 0.1074, 0.0532, 0.6467], ["O", 0.4318, 0.3964, 0.6229], ["O", 0.2606, 0.3135, 0.3252], ["O", 0.2635, 0.3689, 0.7062], ["Mg", 0.1704, 0.4538, 0.6742], ["Mg", 0.3378, 0.0244, 0.7287], ["O", 0.6298, 0.9138, 0.3416], ["Mg", 0.9252, 0.0529, 0.4523], ["O", 0.2823, 0.0801, 0.36], ["O", 0.6782, 0.475, 0.8317], ["O", 0.9837, 0.3665, 0.5342], ["O", 0.2445, 0.8541, 0.2417], ["O", 0.3862, 0.1464, 0.6667], ["Mg", 0.8976, 0.4069, 0.5981], ["Mg", 0.7318, 0.9019, 0.5545], ["Ga", 0.1586, 0.572, 0.7852], ["O", 0.2166, 0.4859, 0.3987], ["O", 0.1143, 0.6519, 0.3257], ["O", 0.9282, 0.7113, 0.5009], ["O", 0.1554, 0.7256, 0.814], ["Mg", 0.2493, 0.2066, 0.218], ["O", 0.3795, 0.9182, 0.319], ["O", 0.2559, 0.8439, 0.9042], ["O", 0.2342, 0.3657, 0.2315], ["Ga", 0.5434, 0.0121, 0.3537], ["O", 0.3569, 0.3291, 0.8365], ["Mg", 0.8876, 0.3765, 0.4682], ["Mg", 0.3219, 0.7667, 0.8542], ["O", 0.4924, 0.0002, 0.4221], ["O", 0.6324, 0.8999, 0.6208], ["Mg", 0.6731, 0.78, 0.4346], ["Mg", 0.0654, 0.4894, 0.367], ["Mg", 0.1299, 0.8617, 0.859], ["O", 0.0567, 0.278, 0.8852], ["Mg", 0.4003, 0.8295, 0.4811], ["Ga", 0.9584, 0.9475, 0.2726], ["O", 0.9823, 0.0694, 0.3261], ["Mg", 0.049, 0.7439, 0.7606], ["H", 0.2188, 0.5966, 0.2037], ["H", 0.1583, 0.8108, 0.2247], ["H", 0.5349, 0.9454, 0.2345], ["H", 0.4529, 0.7969, 0.2156], ["H", 0.068, 0.3331, 0.914], ["H", 0.3206, 0.9324, 0.9164], ["H", 0.8118, 0.2976, 0.9014], ["H", 0.9581, 0.8799, 0.8064]]}, "definitions": "The barrier for holes is the channel's valence edge less the insulator's, and that for electrons is the insulator's conduction edge less the channel's. By our own rule, the glass's valence edge passes over one filled level for every 20 anions, which in oxides usually puts it 0.2 to 0.7 eV under the highest, and with nitrogen can put it further. Its conduction edge passes over up to as many empty levels that are spread over fewer than ten atoms.", "run_times": ["r²SCAN and HSE06 on the channel in our DFT code, 2 runs (3 to 12 atoms): 24 to 45 s each on 16 vCPUs (AMD EPYC, Intel Xeon).", "melt, quench and vibrations of the glass with PET-MAD, 6 runs (132 atoms): 2,598 to 3,046 s each on 4 vCPUs (AMD EPYC).", "r²SCAN relaxation of the glass in our DFT code, 6 runs (132 atoms): 172 to 951 s each on 16 vCPUs (AMD EPYC, Intel Xeon).", "levels of the glass in our DFT code, once with HSE06 and twice with dielectric-dependent PBE0, 6 runs (132 atoms): 370 to 1,791 s each on 16 vCPUs (AMD EPYC, Intel Xeon).", "melt and quench of the film with PET-MAD, 16 runs (166 atoms): 1,949 to 3,165 s each on 4 vCPUs (AMD EPYC).", "relaxation of the sheet on the film with PET-MAD and D3, 16 runs (202 atoms): 520 to 749 s each on 4 vCPUs (AMD EPYC).", "r²SCAN+rVV10 relaxation of the stack in our DFT code, 16 runs (202 atoms): 81 to 193 s each on 16 vCPUs (AMD EPYC, Intel Xeon)."]}